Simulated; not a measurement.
{"formula": "NiAu2AlO6", "space_group": "C2/c", "property": "effective masses", "method": {"name": "r²SCAN+U without spin–orbit coupling or phonons, as the bare bands' conductivity masses, averaged over each edge's carriers at 300 K", "program": "The DFT code and BoltzTraP2 26.3.1"}, "notes": ["A carrier's mass is the harmonic mean over directions.", "The distance to the next band is the least at one k-point, among the states within 0.1 eV of the edge.", "Spin–orbit coupling on its heavy atoms can change the masses markedly.", "The moments are held in their order, which a real crystal may have lost at 300 K. Another order, even of nearly the same energy, can halve or double a heavy mass.", "These masses can depend strongly on the U, and with the same U two codes differed by a quarter in one of our tests. Real carriers in such a crystal may hop as small polarons, which are left out.", "The remaining notes are on the crystal's structure and ground state.", "In our tests on oxides, the gap in r²SCAN with a U missed measured ones by 0.5 eV on average, and was about as often too wide as too narrow.", "r²SCAN+U can choose the wrong magnetic order, or give one to a crystal that really has none."], "caution": "Some of these results are doubtful; see the notes after them.", "structure": {"cell": {"a": 11.033, "b": 7.259, "c": 5.607, "beta": 101.28}, "sites": [["Ni", "4e", 0, 0.1122, 0.25], ["Au", "8f", 0.24, 0.362, 0.2387], ["Al", "4e", 0, 0.714, 0.25], ["O", "8f", 0.0697, 0.2929, 0.087], ["O", "8f", 0.0854, 0.0803, 0.6295], ["O", "8f", 0.1649, 0.3844, 0.7149]], "relaxed_in": "r²SCAN+U (U = 2.4 eV on Ni)", "starting_structure": "a calculated one from the Alexandria database"}, "values": {"electron_mass_mₑ": 3.4, "electron_masses_by_direction_mₑ": {"along b": 2.8, "at 30° from [101]": 3.2, "at 6° from [10−1]": 4.8}, "electron_density_of_states_mass_mₑ": 4.2, "effective_density_of_conduction_states_at_300_K_per_cm3": 2.2e+20, "distance_to_the_next_conduction_band_of_its_spin_eV": 0.0, "hole_mass_mₑ": 2.6, "hole_masses_by_direction_mₑ": {"along b": 1.3, "at 3° from c": 3.5, "at 3° from the normal to the bc plane": 9.8}, "hole_density_of_states_mass_mₑ": 4.8, "effective_density_of_valence_states_at_300_K_per_cm3": 2.6e+20, "distance_to_the_next_valence_band_of_its_spin_eV": 0.0}, "ground_state": {"method": "r²SCAN+U", "program": "dft", "energy_above_hull_meV_per_atom": 133, "magnetic_order": "antiferromagnetic"}, "notes_on_the_results": {"notes": ["Two bands of one spin meet at the conduction bottom, to within 5 meV.", "The gap of these bands, 1.01 eV, is well under HSE06's, 2.31, but HSE06 can overstate the gaps of such compounds, so either may be the nearer.", "The magnetic cell is twice as large as the crystal's primitive cell. That folds the bands, so the next band can be the same one, brought from another wavevector."], "on_the_method": {"known_error": "We have no test on magnets or on bands as narrow as its electrons', whose masses depend strongly on the functional and the U, and whose real carriers often hop as small polarons."}}, "run_times": {"this_property": ["r²SCAN+U single point with band energies, 10 runs (40 atoms, 96 k-points, spin-polarised): from 35 s (bands at 1 k-point) to 2.7 min (bands at 257 k-points) on 16 vCPUs (AMD EPYC), summing to 17 min.", "BoltzTraP2, band interpolation and Boltzmann transport (40 atoms, 20 bands, 605 irreducible k-points): 29 s on 4 vCPUs (AMD EPYC).", "Together these used 4.7 vCPU-hours."]}}